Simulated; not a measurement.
{"formula": "YSc3(BO3)4", "space_group": "R32", "property": "effective masses", "method": {"name": "r²SCAN without spin–orbit coupling or phonons, as the bare bands' conductivity masses, averaged over each edge's carriers at 300 K", "program": "The DFT code and BoltzTraP2 26.3.1", "known_error": "We have no test on bands as narrow as its electrons' and holes', whose masses depend strongly on the functional, and whose real carriers often hop as small polarons."}, "notes": ["A carrier's mass is the harmonic mean over directions.", "The distance to the next band is the least at one k-point, among the states within 0.1 eV of the edge.", "A density-of-states mass gives the effective density of states at 300 K, and can lie under the conductivity mass where a band isn't parabolic.", "Coordinates of k are in the reciprocal axes of the conventional cell.", "The remaining notes are on the crystal's structure and ground state.", "The gap in r²SCAN is typically 20 to 30% too narrow, by our tests."], "values": {"electron_mass_mₑ": 7.4, "electron_masses_by_direction_mₑ": {"in the ab plane": 12, "along c": 4.2}, "electron_density_of_states_mass_mₑ": 13, "effective_density_of_conduction_states_at_300_K_per_cm3": 1.2e+21, "conduction_bottom_at": "near k = (0, 1, 0.09)", "distance_to_the_next_conduction_band_eV": 0.03, "hole_mass_mₑ": 4.0, "hole_masses_by_direction_mₑ": {"in the ab plane": 4.2, "along c": 3.7}, "hole_density_of_states_mass_mₑ": 3.4, "effective_density_of_valence_states_at_300_K_per_cm3": 1.5e+20, "valence_top_at": "Γ", "distance_to_the_next_valence_band_eV": 0.14}, "structure": {"cell": {"a": 9.745, "c": 7.873}, "sites": [["Y", "3a", 0, 0, 0], ["Sc", "9d", 0.5451, 0, 0], ["B", "3b", 0, 0, 0.5], ["B", "9e", 0.4544, 0, 0.5], ["O", "9e", 0.5948, 0, 0.5], ["O", "9e", 0.8593, 0, 0.5], ["O", "18f", 0.0166, 0.2054, 0.1755]], "relaxed_in": "r²SCAN", "starting_structure": "a calculated one from the Alexandria database"}, "ground_state": {"method": "r²SCAN", "program": "dft", "energy_above_hull_meV_per_atom": 18, "magnetic_order": "none"}, "run_times": {"this_property": ["r²SCAN single point with band energies, 3 runs (20 atoms, 54 k-points): from 9 s (bands at 1 k-point) to 22 s (bands at 40 k-points) on 4 vCPUs (AMD EPYC), summing to 44 s.", "r²SCAN single point with band energies, 3 runs (20 atoms, 54 k-points): from 24 s to 34 s (both of those: bands at 320 k-points) on 16 vCPUs (AMD EPYC), summing to 88 s.", "BoltzTraP2, band interpolation and Boltzmann transport (20 atoms, 9 bands, 238 irreducible k-points): 6 s on 4 vCPUs (AMD EPYC).", "Together these used 27 vCPU-minutes."]}}